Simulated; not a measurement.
{"formula": "RbSeS4", "space_group": "P-1", "property": "orbital make-up of the electronic states", "method": {"name": "r²SCAN+rVV10, with Löwdin's projections of the states", "program": "our DFT code", "known_error": "In our tests on 61 crystals, our DFT code and VASP agreed within 0.05 eV on a centre and 1 point on a share nine times in ten, but another choice of orbitals often changes a share by 10 to 60% of itself, and typically moves a centre by 0.1 eV, or by 0.3 for an early metal's d and 0.7 for a metal's p."}, "notes": ["Our DFT code projects the states on free atoms' orbitals, made orthogonal by Löwdin's method, and our own script averages over energy, so counts and shares are approximate.", "A shell's centre is the mean energy of the middle 80% of its filled states, over all its element's atoms, and its marks are the means around their 10% and 90% points. Its count includes its share of the bonds, so a formally empty shell has one too.", "Energies are from the valence-band top, and states are counted down to −17 eV. A shell may have gaps between its marks, so its centre is a mean and needn't be a level. Weight in a distant band can pull a mark far out, and the centre too.", "The shares of the highest filled and the lowest empty state are means over any states that are degenerate with them. Those within 0.3 eV can differ, since a flatter band nearby can outweigh that state.", "The rest of the states lies in shells that aren't named, such as most elements' outer s, or in no orbital, as between the atoms. Most metals' empty p shells aren't projected on, so their neighbours' counts and shares take in part of that weight.", "These states are calculated without spin–orbit coupling, which would split Rb 4p and Se 4p.", "The remaining notes are on the crystal's structure and ground state.", "The gap in r²SCAN+rVV10 is typically 20 to 30% too narrow, by our tests."], "values": {"filled_shells": {"Rb 4p": {"electrons_per_atom": 6.0, "centre_eV": -11.08, "lower_mark_eV": -11.3, "upper_mark_eV": -10.9}, "Se 4p": {"electrons_per_atom": 3.9, "centre_eV": -4.04, "lower_mark_eV": -8.6, "upper_mark_eV": -1.7}, "S 3p": {"electrons_per_atom": 4.3, "centre_eV": -3.75, "lower_mark_eV": -8.7, "upper_mark_eV": -0.9}}, "shares_within_0.3_eV_of_the_valence_band_top_percent": {"S 3p": 90, "Se 4p": 5, "the rest": 5}, "shares_within_0.3_eV_of_the_conduction_band_bottom_percent": {"S 3p": 62, "Se 4p": 20, "the rest": 18}, "shares_of_the_highest_filled_state_percent": {"S 3p": 92, "Se 4p": 4, "the rest": 4}, "shares_of_the_lowest_empty_state_percent": {"S 3p": 64, "Se 4p": 16, "the rest": 20}}, "structure": {"cell": {"a": 4.987, "b": 7.582, "c": 9.745, "alpha": 113.2, "beta": 97.55, "gamma": 92.1}, "sites": [["Rb", "2i", 0.0657, 0.2514, 0.1585], ["Se", "2i", 0.294, 0.8242, 0.5261], ["S", "2i", 0.0822, 0.7431, 0.2855], ["S", "2i", 0.3129, 0.5431, 0.54], ["S", "2i", 0.3619, 0.6698, 0.1414], ["S", "2i", 0.4953, 0.9024, 0.1004]], "relaxed_in": "r²SCAN+rVV10", "starting_structure": "a calculated one from the Alexandria database"}, "ground_state": {"method": "r²SCAN+rVV10", "program": "our DFT code", "energy_above_hull_meV_per_atom": 53, "magnetic_order": "none"}, "notes_on_the_results": {"notes": ["The highest energy at which Rb 4p holds most of the states is −10.82 eV, and the next band begins 0.35 eV above that."]}, "run_times": {"this_property": ["Our DFT code, r²SCAN+rVV10 single point with density of states (12 atoms, 60 k-points, 616-point k-mesh for the density of states): 51 s on 16 vCPUs (Intel Xeon)."]}}